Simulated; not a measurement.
{"formula": "ScNiSb", "space_group": "F-43m", "property": "Mössbauer parameters", "of": {"nucleus": "121Sb"}, "method": {"name": "r²SCAN", "program": "dft", "known_error": "In our tests its isomer shifts missed 16 measured ones by 0.5 mm/s on average, and its quadrupole couplings missed 83 measured ones of various elements, three of them Sb's, by 10% in the median."}, "notes": ["The parameters are for atoms at rest.", "The isomer shift is against InSb, from the density at the nucleus by a straight line that is fitted to measured shifts. In our tests that line put InSb itself at +0.47 mm/s, and not at zero. How well it ranks similar crystals hasn't been tested.", "The values leave out spin–orbit coupling."], "caution": "The crystal's structure or ground state is in some doubt; see the notes after the results.", "structure": {"cell": {"a": 6.077}, "sites": [["Sc", "4a", 0, 0, 0], ["Ni", "4c", 0.25, 0.25, 0.25], ["Sb", "4b", 0.5, 0.5, 0.5]], "relaxed_in": "r²SCAN", "starting_structure": "a calculated one from the Materials Project"}, "values": {"sites": {"Sb": {"isomer_shift_mm_per_s": 2.53, "quadrupole_coupling_mm_per_s": 0}}}, "ground_state": {"method": "r²SCAN", "program": "dft", "energy_above_hull_meV_per_atom": 0, "magnetic_order": "none"}, "notes_on_the_results": {"notes": ["By Löwdin's projections, Sb's valence shell holds 1.56 s and 3.99 p electrons. These counts move charge from anions to cations, so they compare only between sites with like neighbours, and to about 0.03 electron. In a few test crystals an s electron was worth about −19 mm/s of shift, and a p electron +1.", "The remaining notes are on the crystal's structure and ground state.", "Without spin–orbit coupling, a narrow gap in r²SCAN of a compound of Sb, Te, Hg or Tl can be too wide as well as too narrow."]}, "run_times": {"this_property": ["r²SCAN single point with electric field gradients (3 atoms, 9×9×9 k-mesh): 5 s on 4 vCPUs (Intel Xeon).", "r²SCAN single point (3 atoms, 9×9×9 k-mesh): 4 s on 4 vCPUs (Intel Xeon).", "Together these used 36 vCPU-seconds."]}}